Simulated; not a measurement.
{"material": "amorphous Hf₀.₆Zn₀.₄O₀.₉₇N₀.₄₂ on Si", "family": "amorphous insulators on silicon, germanium and other cubic channels", "design": {"channel": "Si", "host": "Hf", "guest": "Zn", "share": 0.4, "nitrogen": 0.3}, "what": "one cell of amorphous Hf₀.₆Zn₀.₄O₀.₉₇N₀.₄₂", "formula": "Hf29Zn19N20O47", "method": "Quenched from the melt with the learned potential PET-MAD, which also gave the vibrations, and relaxed with its cell in r²SCAN (our DFT code). The gap with vibrations is from one snapshot, so its difference from the gap at rest is noisy. A gap is at Γ. It passes over one filled level for every 20 anions, and up to as many empty ones that are spread over fewer than ten atoms. The optical permittivity is from r²SCAN in VASP.", "check_against_measurements": {"summary": "This method failed its check, against internal photoemission from one group on 12 channels and photoemission from seven groups on silicon. Between channels, a change in the insulator's conduction edge over the channel's valence edge was 0.68 eV off (root mean square), where 0.5 was allowed and predicting no change gives 0.70. A change of insulator was 0.69 eV off for electrons, against 0.64, and 0.87 for holes, against 0.92. Without silica, both were about twice as far off as predicting no change. Against internal photoemission, the conduction edges of insulators other than silica lay 0.5 eV too low on silicon, on average, and 0.5 eV too high on germanium. Barriers for holes were 0.7 eV too high on average, and Al₂O₃'s and HfO₂'s on silicon 0.9 to 2.3 eV too high. Nine of the alloy channels weren't compared, SiGe among them. The channel's gap, which the barrier for electrons subtracts, is unchecked, as are the density, the permittivity and the bonds.", "properties": {}}, "caveats": ["By our own rule, a cell is partly crystallised if its cations' strongest Bragg peak is over half a perfect crystal's. Glassy ones have 0.15 to 0.4 of it, and some lie between.", "The hybrid's gaps of these glasses can miss those of real films by about 2 eV either way. Silica's is 9.9 eV against a measured 8.9 (Afanas'ev and Stesmans, 2000)."], "quench_ps": 13.8, "partly_crystallised": false, "density_g_cm3": 8.252, "optical_permittivity_zz": 4.843, "gap_ev": {"r2scan": 2.813, "hse06": 3.715, "dielectric_dependent_pbe0": 4.093, "dielectric_dependent_pbe0_with_vibrations": 3.83}, "cations": {"Hf": {"anions_around": 5.931, "median_bond_angstrom": 2.127}, "Zn": {"anions_around": 3.684, "median_bond_angstrom": 1.981}}, "largest_force_left_ev_angstrom": 0.019, "structure_from_learned_potential": {"lattice_angstrom": [[11.451, 0.0, 0.0], [0.0, 11.451, 0.0], [0.0, 0.0, 11.451]], "sites_fractional": [["N", 0.2501, 0.8582, 0.2426], ["Zn", 0.7451, 0.1924, 0.2833], ["Zn", 0.9904, 0.7216, 0.4883], ["O", 0.4933, 0.2004, 0.8179], ["Zn", 0.7973, 0.9052, 0.3321], ["N", 0.7994, 0.5121, 0.7935], ["Zn", 0.8277, 0.0373, 0.5815], ["Hf", 0.1747, 0.5025, 0.9315], ["O", 0.9758, 0.5071, 0.2957], ["N", 0.8284, 0.0344, 0.9943], ["N", 0.2689, 0.1211, 0.9219], ["O", 0.7306, 0.6413, 0.5696], ["O", 0.5534, 0.0706, 0.5865], ["O", 0.0893, 0.9647, 0.4162], ["N", 0.5655, 0.7959, 0.6053], ["Zn", 0.3707, 0.4737, 0.4088], ["Zn", 0.3215, 0.8527, 0.6058], ["O", 0.5921, 0.9642, 0.8694], ["O", 0.0533, 0.6402, 0.891], ["Zn", 0.0411, 0.2625, 0.5846], ["Hf", 0.2215, 0.2439, 0.288], ["Hf", 0.3305, 0.7311, 0.36], ["Hf", 0.7519, 0.8053, 0.6523], ["Zn", 0.5105, 0.9774, 0.0288], ["Hf", 0.8537, 0.3291, 0.8182], ["O", 0.8891, 0.1713, 0.5247], ["Hf", 0.2991, 0.7592, 0.095], ["Hf", 0.8674, 0.5456, 0.6226], ["Hf", 0.1365, 0.2268, 0.8681], ["O", 0.4515, 0.7437, 0.201], ["N", 0.0581, 0.6857, 0.1651], ["O", 0.8105, 0.4274, 0.4449], ["O", 0.9037, 0.7625, 0.3433], ["O", 0.0307, 0.5427, 0.5542], ["N", 0.8454, 0.0584, 0.2846], ["Hf", 0.9539, 0.0908, 0.1418], ["O", 0.663, 0.3395, 0.2153], ["O", 0.6295, 0.4278, 0.5788], ["O", 0.1666, 0.8285, 0.9736], ["Zn", 0.2859, 0.357, 0.6928], ["N", 0.5139, 0.5508, 0.7443], ["Hf", 0.1934, 0.6094, 0.5753], ["N", 0.5485, 0.1368, 0.0582], ["O", 0.0928, 0.9573, 0.7897], ["Hf", 0.4772, 0.2041, 0.4728], ["N", 0.3824, 0.8816, 0.456], ["N", 0.9266, 0.7353, 0.6465], ["O", 0.3459, 0.2367, 0.159], ["Zn", 0.2668, 0.9851, 0.3771], ["Hf", 0.6443, 0.4369, 0.3662], ["Hf", 0.6815, 0.4296, 0.0649], ["Hf", 0.2597, 0.9541, 0.8814], ["N", 0.1278, 0.4379, 0.0923], ["O", 0.9091, 0.273, 0.21], ["O", 0.6141, 0.6015, 0.0287], ["Zn", 0.4889, 0.1449, 0.2123], ["O", 0.7507, 0.9125, 0.5052], ["Hf", 0.7435, 0.8701, 0.9554], ["Hf", 0.1427, 0.5351, 0.2367], ["O", 0.1625, 0.2484, 0.6935], ["O", 0.0188, 0.3933, 0.8854], ["Zn", 0.9493, 0.3573, 0.362], ["Zn", 0.902, 0.5701, 0.9094], ["N", 0.3153, 0.6146, 0.9658], ["O", 0.6594, 0.2434, 0.4304], ["Hf", 0.8834, 0.6315, 0.2171], ["Hf", 0.9205, 0.0212, 0.8377], ["O", 0.3677, 0.9107, 0.7529], ["O", 0.0707, 0.257, 0.4177], ["O", 0.2306, 0.5146, 0.7292], ["O", 0.0125, 0.9248, 0.15], ["O", 0.2941, 0.616, 0.2225], ["Zn", 0.3668, 0.6016, 0.8017], ["O", 0.3135, 0.1556, 0.4077], ["Hf", 0.6155, 0.7221, 0.1854], ["O", 0.1065, 0.1312, 0.2275], ["Zn", 0.7107, 0.1594, 0.0161], ["O", 0.1971, 0.7522, 0.6754], ["O", 0.43, 0.3073, 0.6236], ["Zn", 0.4539, 0.527, 0.9963], ["O", 0.6863, 0.7617, 0.8192], ["O", 0.8248, 0.7556, 0.0917], ["O", 0.4769, 0.3514, 0.3769], ["Zn", 0.5225, 0.8433, 0.7641], ["N", 0.9146, 0.837, 0.8838], ["Hf", 0.5473, 0.6149, 0.5719], ["O", 0.9071, 0.3683, 0.6434], ["N", 0.5321, 0.3833, 0.9594], ["Hf", 0.6152, 0.0924, 0.749], ["N", 0.78, 0.9868, 0.7332], ["Hf", 0.4117, 0.2357, 0.9811], ["O", 0.3783, 0.8849, 0.9999], ["O", 0.8644, 0.5136, 0.0675], ["O", 0.624, 0.8598, 0.081], ["O", 0.6391, 0.8297, 0.3264], ["O", 0.9634, 0.1842, 0.7912], ["Hf", 0.9657, 0.3583, 0.0693], ["Hf", 0.0443, 0.7803, 0.7729], ["Hf", 0.7624, 0.2945, 0.5621], ["Hf", 0.5506, 0.365, 0.7467], ["O", 0.5539, 0.5801, 0.3948], ["Hf", 0.5604, 0.9199, 0.4604], ["N", 0.1534, 0.7071, 0.417], ["N", 0.3612, 0.607, 0.511], ["Zn", 0.9917, 0.1004, 0.3859], ["O", 0.2272, 0.4142, 0.3407], ["O", 0.2669, 0.3525, 0.8944], ["O", 0.0281, 0.1986, 0.013], ["Zn", 0.6521, 0.5949, 0.8435], ["Hf", 0.0868, 0.8348, 0.2969], ["O", 0.5248, 0.0719, 0.3567], ["N", 0.7035, 0.2538, 0.7304], ["Hf", 0.0047, 0.7949, 0.0378], ["N", 0.7899, 0.3105, 0.9844], ["O", 0.7146, 0.568, 0.2391]]}, "structure_after_r2scan": {"lattice_angstrom": [[11.408, 0.095, -0.033], [0.095, 11.532, -0.134], [-0.033, -0.134, 11.398]], "sites_fractional": [["N", 0.2467, 0.8539, 0.2441], ["Zn", 0.7511, 0.1932, 0.2826], ["Zn", 0.9878, 0.7114, 0.4853], ["O", 0.493, 0.2041, 0.8173], ["Zn", 0.7964, 0.9073, 0.3304], ["N", 0.7957, 0.5104, 0.7901], ["Zn", 0.8322, 0.0324, 0.5822], ["Hf", 0.1724, 0.5009, 0.9322], ["O", 0.9706, 0.4904, 0.2673], ["N", 0.8318, 0.0371, 0.9948], ["N", 0.2701, 0.1208, 0.9252], ["O", 0.7283, 0.6387, 0.5672], ["O", 0.5546, 0.0719, 0.5854], ["O", 0.0911, 0.9655, 0.4219], ["N", 0.5655, 0.7963, 0.6033], ["Zn", 0.375, 0.4753, 0.4052], ["Zn", 0.3194, 0.847, 0.6045], ["O", 0.5914, 0.9689, 0.8678], ["O", 0.0523, 0.6404, 0.8918], ["Zn", 0.0419, 0.2567, 0.5896], ["Hf", 0.2231, 0.2446, 0.2919], ["Hf", 0.3333, 0.7301, 0.3576], ["Hf", 0.7514, 0.8036, 0.6488], ["Zn", 0.5075, 0.9839, 0.027], ["Hf", 0.8556, 0.3317, 0.8231], ["O", 0.8917, 0.1665, 0.5297], ["Hf", 0.2998, 0.7608, 0.0923], ["Hf", 0.8656, 0.5417, 0.6176], ["Hf", 0.1359, 0.2272, 0.8742], ["O", 0.4519, 0.7461, 0.2001], ["N", 0.054, 0.6834, 0.1645], ["O", 0.8123, 0.4291, 0.4485], ["O", 0.9009, 0.7604, 0.3432], ["O", 0.0264, 0.536, 0.5374], ["N", 0.8495, 0.0566, 0.2858], ["Hf", 0.9587, 0.0924, 0.1434], ["O", 0.6645, 0.3427, 0.2134], ["O", 0.6317, 0.4264, 0.5813], ["O", 0.1651, 0.8297, 0.9755], ["Zn", 0.2848, 0.3491, 0.6985], ["N", 0.5106, 0.5543, 0.7446], ["Hf", 0.1922, 0.6027, 0.5692], ["N", 0.5505, 0.1413, 0.0577], ["O", 0.0932, 0.9529, 0.7895], ["Hf", 0.4799, 0.2053, 0.4731], ["N", 0.3821, 0.8814, 0.456], ["N", 0.9262, 0.7271, 0.6465], ["O", 0.3464, 0.239, 0.1618], ["Zn", 0.2666, 0.9861, 0.3767], ["Hf", 0.6455, 0.4358, 0.3664], ["Hf", 0.6804, 0.4358, 0.0665], ["Hf", 0.2577, 0.9533, 0.884], ["N", 0.1337, 0.4378, 0.092], ["O", 0.909, 0.268, 0.2153], ["O", 0.6118, 0.6075, 0.0242], ["Zn", 0.4926, 0.1505, 0.2135], ["O", 0.7503, 0.9102, 0.5054], ["Hf", 0.7429, 0.8748, 0.9538], ["Hf", 0.1452, 0.538, 0.2379], ["O", 0.1629, 0.2406, 0.6987], ["O", 0.0177, 0.3944, 0.8906], ["Zn", 0.956, 0.3648, 0.3716], ["Zn", 0.8988, 0.5744, 0.904], ["N", 0.3105, 0.616, 0.9617], ["O", 0.664, 0.2434, 0.4283], ["Hf", 0.881, 0.6319, 0.2123], ["Hf", 0.9224, 0.0198, 0.8376], ["O", 0.3639, 0.904, 0.7552], ["O", 0.0728, 0.2579, 0.422], ["O", 0.2254, 0.509, 0.723], ["O", 0.0127, 0.9244, 0.153], ["O", 0.2977, 0.6138, 0.2183], ["Zn", 0.3581, 0.6036, 0.7955], ["O", 0.3159, 0.1573, 0.4106], ["Hf", 0.6166, 0.7279, 0.1775], ["O", 0.1137, 0.1272, 0.2318], ["Zn", 0.7142, 0.1647, 0.02], ["O", 0.1963, 0.7442, 0.6734], ["O", 0.4314, 0.3094, 0.6245], ["Zn", 0.4502, 0.5297, 0.9933], ["O", 0.6859, 0.7646, 0.8174], ["O", 0.8215, 0.757, 0.0918], ["O", 0.4793, 0.3488, 0.3761], ["Zn", 0.5226, 0.8445, 0.7642], ["N", 0.9147, 0.8369, 0.8843], ["Hf", 0.5452, 0.6158, 0.5742], ["O", 0.9104, 0.3664, 0.646], ["N", 0.531, 0.3864, 0.9593], ["Hf", 0.6154, 0.0946, 0.7488], ["N", 0.7811, 0.9861, 0.7333], ["Hf", 0.4122, 0.2382, 0.9826], ["O", 0.378, 0.8864, 0.0029], ["O", 0.861, 0.5186, 0.0608], ["O", 0.6221, 0.8656, 0.0781], ["O", 0.6396, 0.8313, 0.3236], ["O", 0.9634, 0.1831, 0.7986], ["Hf", 0.9653, 0.3654, 0.0828], ["Hf", 0.0445, 0.7759, 0.7734], ["Hf", 0.7649, 0.2937, 0.5641], ["Hf", 0.5511, 0.3677, 0.7492], ["O", 0.5501, 0.5756, 0.3949], ["Hf", 0.5591, 0.9221, 0.4587], ["N", 0.1515, 0.7002, 0.411], ["N", 0.3605, 0.6099, 0.5102], ["Zn", 0.9937, 0.1018, 0.3885], ["O", 0.2242, 0.4166, 0.3455], ["O", 0.2688, 0.3511, 0.8931], ["O", 0.03, 0.2052, 0.0216], ["Zn", 0.6505, 0.5998, 0.8435], ["Hf", 0.0835, 0.8353, 0.3019], ["O", 0.5255, 0.0712, 0.3553], ["N", 0.7044, 0.2541, 0.7307], ["Hf", 0.0038, 0.7945, 0.0393], ["N", 0.7918, 0.3145, 0.9893], ["O", 0.7111, 0.5688, 0.2347]]}, "run_times": ["r²SCAN and HSE06 on the channel's crystal in our DFT code (8 atoms): 26 s on 16 vCPUs (Intel Xeon).", "melt, quench and vibrations of the glass with PET-MAD, 6 runs (115 atoms): 2,425 to 2,630 s each on 4 vCPUs (AMD EPYC).", "r²SCAN relaxation of the glass in our DFT code, 6 runs (115 atoms): 299 to 652 s each on 16 vCPUs (AMD EPYC, Intel Xeon).", "levels of the glass in our DFT code, once with HSE06 and twice with dielectric-dependent PBE0, 6 runs (115 atoms): 598 to 2,088 s each on 16 vCPUs (AMD EPYC, Intel Xeon).", "melt and quench of the insulator on the channel with PET-MAD, 10 runs (229 atoms): 528 to 1,390 s each on 16 vCPUs (AMD EPYC, Intel Xeon).", "r²SCAN relaxation of the stack in our DFT code, 10 runs (229 atoms): 184 to 527 s each on 16 vCPUs (AMD EPYC, Intel Xeon)."]}